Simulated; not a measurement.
{"material": "amorphous Ti₃₅Zr₆Te₅₉ oxide", "nominal_atomic_percent": {"O": 66.67, "Te": 19.67, "Ti": 11.67, "Zr": 2.0}, "how_its_cells_were_made": "The learned potential PET-MAD-S 1.6 cooled 6 melts of about 102 atoms (starting temperature 2900 to 3500 K) at 63 to 78 K/ps, with its pressure corrected to DFT's, to 45% of their starting temperature, and then to 300 K in a few ps. VASP, in r²SCAN+rVV10 without spin, then relaxed each glass's atoms and volume at 0 K. Springs kept the hot anions from pairing. So fast a quench leaves more disorder than a real glass has, and the composition may really crystallise or unmix.", "cell": "Number 5 of 6. One cell's values scatter about the glass's.", "atoms_in_the_cell": {"O": 66, "Te": 20, "Ti": 11, "Zr": 2}, "structure": {"method": "A learned potential's quench, last relaxed in r²SCAN+rVV10 by our DFT code.", "cubic_cell_side_angstrom": 11.218, "positions_angstrom": {"O": [[9.96, 0.77, 2.42], [4.39, 4.0, 3.93], [3.09, 6.26, 5.79], [1.0, 7.94, 7.49], [11.1, 1.11, 11.06], [7.61, 10.66, 1.62], [5.94, 6.4, 6.82], [7.72, 10.45, 7.0], [0.58, 11.18, 5.2], [7.92, 8.42, 3.1], [0.61, 6.3, 0.26], [4.59, 1.66, 8.16], [3.1, 3.95, 7.45], [1.12, 8.98, 10.31], [1.82, 10.31, 7.82], [0.05, 3.71, 0.62], [7.51, 9.6, 10.07], [0.61, 4.6, 6.99], [10.27, 7.19, 1.84], [10.68, 2.32, 7.63], [3.58, 9.63, 9.96], [4.52, 11.02, 6.0], [9.75, 7.8, 10.32], [10.01, 9.74, 0.75], [3.39, 7.56, 7.97], [1.47, 2.4, 2.22], [2.26, 0.32, 0.71], [4.13, 5.12, 1.34], [1.59, 5.81, 8.98], [9.0, 1.24, 5.36], [3.96, 9.26, 1.37], [6.37, 3.48, 10.04], [7.63, 1.46, 8.55], [5.62, 10.53, 8.48], [7.63, 6.8, 9.5], [10.62, 8.68, 5.44], [3.69, 7.35, 3.26], [4.77, 5.63, 9.29], [0.14, 5.25, 3.16], [7.25, 5.83, 4.57], [8.79, 5.05, 2.2], [7.56, 2.09, 0.81], [5.85, 3.82, 7.35], [4.83, 2.3, 1.71], [8.4, 4.35, 8.31], [0.04, 2.22, 4.41], [8.85, 6.32, 6.83], [1.99, 3.89, 4.79], [5.77, 10.15, 3.46], [3.1, 7.14, 11.06], [1.72, 1.94, 6.59], [6.31, 6.6, 2.08], [0.55, 6.23, 5.42], [2.28, 9.16, 5.34], [5.77, 8.14, 11.01], [1.25, 8.94, 1.61], [9.3, 5.2, 10.8], [9.34, 8.55, 7.82], [5.55, 0.18, 0.04], [7.13, 3.18, 5.19], [9.52, 6.82, 4.31], [7.05, 1.27, 3.37], [10.46, 10.87, 7.13], [4.92, 8.44, 5.4], [2.78, 1.26, 4.19], [9.64, 3.99, 5.3]], "Te": [[2.18, 5.55, 10.74], [9.47, 6.19, 9.16], [1.25, 3.13, 8.0], [5.33, 4.02, 2.3], [9.43, 0.33, 0.7], [9.02, 10.38, 8.32], [1.02, 0.88, 3.42], [3.29, 2.72, 5.39], [0.09, 7.14, 3.69], [4.6, 6.62, 4.77], [1.4, 2.11, 0.37], [8.48, 2.53, 4.05], [7.79, 8.03, 11.07], [4.7, 3.55, 8.8], [8.89, 7.99, 5.93], [7.64, 10.24, 3.5], [8.11, 2.94, 9.65], [4.02, 9.93, 4.55], [5.99, 0.68, 7.23], [5.23, 7.19, 8.38]], "Ti": [[0.16, 4.37, 4.93], [2.21, 8.92, 8.82], [6.34, 1.12, 1.51], [7.92, 6.46, 3.04], [10.69, 1.26, 6.12], [5.45, 10.02, 10.22], [11.18, 8.32, 0.54], [10.36, 5.16, 1.19], [2.52, 9.76, 0.46], [0.89, 9.64, 6.31], [1.76, 6.33, 7.06]], "Zr": [[4.56, 7.28, 1.37], [7.43, 4.78, 6.39]]}}, "density": {"method": "The volume that VASP's r²SCAN+rVV10 gave after the learned potential's quench.", "known_error": "It was 4% from the measured density (root mean square) in 45 oxide glasses and dense films.", "g_per_cm3": 5.08}, "thermal_conductivity": {"method": "Calculated by the harmonic theory of Allen and Feldman, in r²SCAN+rVV10 without spin, by our plane-wave PAW DFT code. That relaxed the cell's atoms again at its volume, to 0.003 eV/Å, and found its force constants by perturbation theory, at 500 eV and Γ. They were interpolated to 4×4×4 wavevectors, with the long-ranged forces of the Born charges. A mode's diffusivity sums its couplings to the others by the heat flux, and we gave that sum's delta function a Gaussian's standard deviation of 1 meV, which is four spacings of the lower half of the modes. The modes have Bose–Einstein statistics, and the structure is frozen at every temperature. Anharmonicity, the long free paths of sound waves, any electrons' heat and a film's interfaces are left out.", "known_error": "It usually reads low, and it failed its check on films. For about 55 bulk oxide glasses at room temperature, it gave a median 0.8 of the measured value, and 0.65 to 1.1 for eight in ten. About a quarter of those were measured as diffusivities, which we multiplied by our own heat capacities. For 19 oxide and nitride films the median was 0.8 too, but that range was 0.5 to 1.6, and it predicted the changes between one laboratory's films no better than assuming none. In–Zn and In–Ga–Zn oxides read 0.45 to 0.75, and no oxide of Hf or Zr could be checked. Other temperatures are nearly unchecked, and the cold values can be much lower still, as Si₃N₄'s was at 100 K.", "at_300_k_w_per_m_k": 0.693, "along_x_y_and_z_at_300_k_w_per_m_k": [0.699, 0.731, 0.65], "by_temperature_w_per_m_k": {"100 K": 0.365, "150 K": 0.492, "200 K": 0.582, "250 K": 0.646, "300 K": 0.693, "400 K": 0.753, "500 K": 0.788, "600 K": 0.808}}, "dielectric_response": {"method": "Perturbation theory in r²SCAN+rVV10 by our DFT code, on a shifted 2×2×2 mesh, with the ions' part from the harmonic modes at Γ. One soft mode can dominate that part in a cell.", "known_error": "These weren't themselves checked against measurements. In 356 oxide cells both constants were a median 2% above those of a method in VASP, whose static constant erred by about 25% against measured oxides. That one was 1.6 to 1.8 times too high for five of nine films with much La or Zr, and only 0.4 to 0.6 of the four highest measured constants, those of Nb₂O₅, SrTa₂O₆, LaLuO₃ and a bismuth borate.", "electronic_dielectric_constant": 4.88, "static_dielectric_constant": 23.0, "mean_born_charges_e": {"O": -2.39, "Te": 4.49, "Ti": 5.11, "Zr": 5.81}}, "run_times": ["r²SCAN+rVV10 relaxation, perturbation theory with a field and Allen–Feldman sums in our DFT code (99 atoms): 668 s on 16 vCPUs (AMD EPYC)."]}